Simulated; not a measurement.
{"formula": "CaGe(BO3)2", "space_group": "R-3", "property": "band gap under pressure", "method": {"name": "r²SCAN, from cells of slightly less and more volume with the shape and atoms relaxed, at 0 K", "program": "dft", "known_error": "In our tests of r²SCAN on nine mostly stiff crystals without moments, the gap's dE/d ln V was on average 1.0 eV from the measured one and its dE/dP 7 meV per GPa, though a soft crystal's error per GPa can be many times that."}, "notes": ["The remaining notes are on the crystal's structure and ground state.", "The gap in r²SCAN is typically 20 to 30% too narrow, by our tests."], "values": {"gap_slope_with_pressure_meV_per_GPa": 37.7, "gap_slope_with_log_volume_eV": -5.04, "least_direct_gap_slope_with_log_volume_eV": -8.35, "hydrostatic_bulk_modulus_GPa": 134}, "structure": {"cell": {"a": 4.708, "c": 15.637}, "sites": [["Ca", "3a", 0, 0, 0], ["Ge", "3b", 0, 0, 0.5], ["B", "6c", 0, 0, 0.2335], ["O", "18f", 0.0207, 0.4013, 0.9042]], "relaxed_in": "r²SCAN", "starting_structure": "a calculated one, made by putting other elements into a structure from the Materials Project or the Crystallography Open Database and relaxing it with the learned potential PET-OMat"}, "ground_state": {"method": "r²SCAN", "program": "dft", "energy_above_hull_meV_per_atom": 6, "band_gap_eV": 5.5, "magnetic_order": "none"}, "notes_on_the_results": {"notes": ["With 2% less and more volume (steps of 0.02 in ln V), and the shape and atoms relaxed, the pressure changes by +2.80 and −2.55 GPa, which is a bulk modulus of 134 GPa. Each 1% of volume changes a by 0.19% and c by 0.62%.", "The r²SCAN gap changes by +99 meV when squeezed and by −102 meV when stretched, so dE/d ln V is −5.04 eV and dE/dP is 37.7 meV per GPa.", "The least direct gap changes by +169 meV when squeezed and by −165 meV when stretched, so its dE/d ln V is −8.35 eV and its dE/dP is 62.4 meV per GPa."]}, "run_times": {"this_property": ["r²SCAN relaxation in a fixed cell, 5 runs (10 atoms, 432 k-points): from 5 s (1 step) to 15 s (5 steps) on 16 vCPUs (AMD EPYC), summing to 43 s.", "r²SCAN single point with band energies, 3 runs (10 atoms, 100 k-points): from 8 s (bands at 38 k-points) to 9 s (bands at 52 k-points) on 4 vCPUs (AMD EPYC), summing to 25 s.", "Together these used 13 vCPU-minutes."]}}